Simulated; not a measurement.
{"material": "PdH on AlN(0001)", "family": "contacts to nitride semiconductors", "design": {"semiconductor": "AlN", "face": "(0001)", "contact": "PdH"}, "name": "PdH on AlN(0001)", "semiconductor": "AlN", "semiconductor_face": "(0001)", "contact": "PdH", "contact_structure": "relaxed from COD 1539199", "contact_space_group": "Fm-3m", "spin": "none, so any magnetic order is left out", "terminating_element": null, "segregated_element": null, "method": "Periodic cells of alternating semiconductor and contact, each with two interfaces and its own orientation of the contact, which takes the strain. The learned potential PET-MAD chose each cell's endings and arrangement. Our DFT code then relaxed all but the semiconductor's middle in r²SCAN (PAW, 480 eV). That build's own runs of the bulk crystals set its energies and levels against tables of the crystals' lattices, energies of formation and HSE06 band edges. Those tables and the comparison with measurements were made beforehand, with older builds of our DFT code. The potential searched cell 2 twice, on slabs with 6 and with 12 Å of the contact, and the first structure was kept unless the second was over 0.02 J/m² lower by that potential. A barrier joins r²SCAN's Fermi level to the bulk's HSE06 band edges through the electrostatic potential in that middle, with spin–orbit coupling in the valence edge. It is the named face's, and the interface energy is the mean of that face's and the opposite one's. The interface energy is against the bulk semiconductor and the strained contact, whose strain energy is the learned potential's, at the chemical potentials given, which are in the middle of any range that is left free, and against the pure element for any added atoms. That with no reservoir has each cell at the potentials that favour it least, of those that the two crystals allow. A relaxation has settled once its forces are under 0.12 eV/Å and the next step promises under 0.03 eV, or once they are under 0.35 eV/Å and two steps have gained under 0.03 eV.", "check_against_measurements": {"summary": "This method failed its comparison with measurements on such contacts. Against published electron barriers of 13 contacts on GaN and AlN, it was 1.16 eV off (root mean square), though studies of n-type and p-type layers differ by more than that among themselves. Within one study, the difference between two contacts was 1.00 eV off, which is worse than the 0.42 eV of predicting none. AlGaN₂, BN, most compounds and interface energies are unchecked. That comparison came before the search was made to favour stoichiometric faces, and a rerun of most of its cases was still worse than predicting none. The calculated gaps of GaN and AlN are 3.15 and 5.61 eV, against a measured 3.43 (Liu et al., MRS Proceedings) and 6.02 (Physical Review B 82, 075208, 2010). So these values are this method's, and aren't known to be a real contact's.", "properties": {}}, "notes": ["on this polar face the barrier is rough, as the potential's slope in the semiconductor's middle is followed in a straight line to the face", "every interface is clean and at 0 K; the search lets the outer 3 to 4 Å of each crystal mix, which for a reactive metal can take up most or all of the contact, as that may be only 11 Å thick", "the search is short and can miss the lowest arrangement, and the barriers have no image lowering or band bending", "the k-mesh is shifted to leave out the zone's centre, so states at a band's very edge aren't sampled; a negative barrier means that the Fermi level lies in the band, and its size is rough", "VASP supplied the band edges' small steps from the k-mesh to the true extrema, and the spin–orbit shift", "in choosing the cells, any more or less N than a stoichiometric face has was priced at whichever end of the semiconductor's range of chemical potentials favours it least", "the search could add or remove outer atoms, so the element that meets the contact needn't be the one that usually ends this face"], "electron_barrier_eV": 2.92, "hole_barrier_eV": 2.68, "hse06_band_gap_eV": 5.61, "interface_energy_J_per_m2": 0.83, "interface_energy_with_no_reservoir_J_per_m2": 0.83, "values_are": "means over the cells", "cells_without_a_result": 0, "barrier_standard_error_eV": 0.36, "barrier_standard_error_is": "from these cells' scatter", "chemical_potentials_against_the_elements_eV": {"Al": -1.63, "N": -1.63, "Pd": -0.07, "H": -0.07}, "cells": [{"contact_face": "(311)", "contact_strains_percent": [0.1, -4.2], "area_angstrom2": 66.8, "formula": "H49Al72N72Pd50", "electron_barrier_eV": 2.57, "hole_barrier_eV": 3.04, "interface_energy_J_per_m2": 1.25, "rough_electron_barrier_at_the_opposite_face_eV": null, "k_mesh": [4, 4, 1], "largest_force_eV_per_angstrom": 0.106, "relaxation_settled": true, "thickest_mixed_layer_angstrom": 0.0, "contact_atoms": 99, "contact_atoms_over_3.6_angstrom_from_the_semiconductors": 68, "structure_from_the_learned_potential": {"lattice_angstrom": [[-6.212, 0.0, 0.0], [3.106, -10.759, 0.0], [1.168, 2.791, 36.545]], "species": ["Pd", "Pd", "Pd", "Pd", "Pd", "H", "H", "Pd", "Pd", "Pd", "Pd", "Pd", "H", "Pd", "Pd", "H", "H", "H", "H", "H", "Pd", "Pd", "H", "Pd", "H", "H", "H", "H", "H", "N", "N", "N", "N", "N", "N", "N", "N", "Al", "Al", "Al", "Al", "Al", "Al", "Al", "Al", "N", "N", "N", "N", "N", "N", "N", "N", "Al", "Al", "Al", "Al", "Al", "Al", "Al", "Al", "N", "N", "N", "N", "N", "N", "N", "N", "Al", "Al", "Al", "Al", "Al", "Al", "Al", "Al", "N", "N", "N", "N", "N", "N", "N", "N", "Al", "Al", "Al", "Al", "Al", "Al", "Al", "Al", "N", "N", "N", "N", "N", "N", "N", "N", "Al", "Al", "Al", "Al", "Al", "Al", "Al", "Al", "N", "N", "N", "N", "N", "N", "N", "N", "Al", "Al", "Al", "Al", "Al", "Al", "Al", "Al", "N", "N", "N", "N", "N", "N", "N", "N", "Al", "Al", "Al", "Al", "Al", "Al", "Al", "Al", "N", "N", "N", "N", "N", "N", "N", "N", "Al", "Al", "Al", "Al", "Al", "Al", "Al", "Al", "N", "N", "N", "N", "N", "N", "N", "N", "Al", "Al", "Al", "Al", "Al", "Al", "Al", "Al", "H", "Pd", "Pd", "Pd", "Pd", "Pd", "H", "H", "H", "H", "Pd", "Pd", "Pd", "Pd", "Pd", "H", "H", "H", "H", "H", "Pd", "Pd", "Pd", "Pd", "Pd", "H", "H", "H", "H", "H", "Pd", "Pd", "Pd", "Pd", "Pd", "H", "H", "H", "H", "H", "Pd", "Pd", "Pd", "Pd", "Pd", "H", "H", "H", "H", "H", "Pd", "Pd", "Pd", "Pd", "Pd", "H", "H", "H", "H", "H", "Pd", "Pd", "Pd", "Pd", "Pd", "H", "H", "H", "H", "H"], "cartesian_positions_angstrom": [[-1.517, -10.298, -15.38], [-2.732, -1.718, -15.401], [-3.368, -8.095, -15.306], [0.957, -5.995, -15.126], [-0.877, -3.888, -15.102], [-1.8, -2.614, -14.078], [2.096, -6.934, -13.949], [0.991, -9.874, -14.092], [-0.244, -1.286, -14.056], [-0.845, -7.762, -13.964], [-2.682, -5.642, -13.87], [-4.481, -3.501, -13.868], [-1.099, -10.081, -12.835], [-3.804, -0.956, -13.036], [-2.685, -9.51, -13.014], [2.185, -10.73, -13.069], [-5.224, -2.013, -13.042], [0.46, -8.53, -12.971], [-2.95, -4.137, -12.945], [-1.53, -6.532, -12.843], [-1.813, -2.964, -12.43], [-0.122, -5.36, -12.458], [1.103, -4.268, -12.48], [1.718, -7.558, -12.409], [-1.51, -8.048, -11.244], [0.038, -10.75, -11.219], [-3.087, -5.35, -11.23], [-6.19, -0.076, -11.219], [-4.637, -2.685, -11.213], [-1.574, -2.699, -10.234], [-0.017, -5.384, -10.257], [1.562, -8.064, -10.251], [-1.542, -8.081, -10.216], [-3.115, -5.382, -10.204], [0.016, -10.76, -10.184], [-6.207, -0.018, -10.188], [-4.665, -2.687, -10.187], [-0.048, -3.613, -9.712], [1.51, -6.288, -9.707], [-3.138, -8.944, -9.685], [-1.53, -6.261, -9.675], [0.051, -8.938, -9.666], [-1.547, -0.961, -9.648], [-3.082, -3.577, -9.648], [-4.649, -0.9, -9.616], [-0.001, -3.585, -7.783], [-3.099, -8.972, -7.783], [1.551, -6.272, -7.783], [0.001, -8.968, -7.773], [-1.559, -6.282, -7.779], [-1.551, -0.895, -7.759], [-3.114, -3.592, -7.758], [-4.654, -0.897, -7.751], [-0.0, -5.378, -7.187], [1.558, -8.062, -7.186], [-1.551, -2.698, -7.174], [-3.113, -5.386, -7.172], [-1.553, -8.071, -7.172], [-4.667, -2.702, -7.162], [3.105, -10.755, -7.159], [0.007, -10.755, -7.155], [-1.553, -8.071, -5.276], [-3.107, -5.383, -5.275], [-4.661, -2.691, -5.269], [1.555, -8.07, -5.281], [-0.002, -5.381, -5.281], [-1.554, -2.692, -5.273], [-3.105, 0.0, -5.267], [0.0, 0.001, -5.269], [-3.107, -8.964, -4.678], [1.551, -6.277, -4.683], [-0.002, -3.59, -4.68], [0.002, -8.964, -4.679], [-1.553, -6.276, -4.682], [-3.106, -3.589, -4.68], [-4.659, -0.898, -4.676], [-1.552, -0.9, -4.677], [-3.106, -8.966, -2.781], [1.553, -6.276, -2.781], [0.0, -3.586, -2.781], [0.0, -8.966, -2.781], [-1.553, -6.276, -2.781], [-3.106, -3.586, -2.781], [-4.659, -0.897, -2.781], [-1.553, -0.897, -2.781], [-1.553, -8.069, -2.193], [-3.106, -5.38, -2.193], [-4.659, -2.69, -2.193], [1.553, -8.069, -2.193], [0.0, -5.38, -2.193], [-1.553, -2.69, -2.193], [-3.106, 0.0, -2.193], [0.0, 0.0, -2.193], [-1.553, -8.069, -0.294], [-3.106, -5.38, -0.294], [-4.659, -2.69, -0.294], [1.553, -8.069, -0.294], [0.0, -5.38, -0.294], [-1.553, -2.69, -0.294], [-3.106, 0.0, -0.294], [0.0, 0.0, -0.294], [-3.106, -8.966, 0.294], [1.553, -6.276, 0.294], [0.0, -3.586, 0.294], [0.0, -8.966, 0.294], [-1.553, -6.276, 0.294], [-3.106, -3.586, 0.294], [-4.659, -0.897, 0.294], [-1.553, -0.897, 0.294], [-3.106, -8.966, 2.193], [1.553, -6.276, 2.193], [0.0, -3.586, 2.193], [0.0, -8.966, 2.193], [-1.553, -6.276, 2.193], [-3.106, -3.586, 2.193], [-4.659, -0.897, 2.193], [-1.553, -0.897, 2.193], [-1.553, -8.069, 2.781], [-3.106, -5.38, 2.781], [-4.659, -2.69, 2.781], [1.553, -8.069, 2.781], [0.0, -5.38, 2.781], [-1.553, -2.69, 2.781], [-3.106, 0.0, 2.781], [0.0, 0.0, 2.781], [-1.55, -8.07, 4.692], [-3.106, -5.383, 4.69], [-4.662, -2.691, 4.683], [1.552, -8.068, 4.694], [-0.0, -5.38, 4.693], [-1.551, -2.688, 4.688], [-3.104, 0.004, 4.691], [-0.002, 0.003, 4.686], [-3.105, -8.965, 5.263], [1.552, -6.276, 5.27], [-0.0, -3.586, 5.268], [0.001, -8.964, 5.273], [-1.553, -6.278, 5.266], [-3.107, -3.585, 5.253], [-4.66, -0.897, 5.254], [-1.552, -0.895, 5.265], [-3.108, -3.583, 7.154], [-4.66, -0.896, 7.155], [-3.102, -8.962, 7.176], [-1.55, -0.893, 7.181], [-1.554, -6.28, 7.185], [-0.0, -3.587, 7.187], [1.552, -6.274, 7.189], [0.002, -8.961, 7.204], [-3.104, -5.364, 7.734], [-3.116, -0.012, 7.735], [-3.093, -10.757, 7.742], [-4.649, -2.682, 7.738], [-1.564, -2.693, 7.736], [-1.561, -8.07, 7.753], [-0.005, -5.38, 7.75], [1.568, -8.065, 7.755], [-3.098, -5.348, 9.65], [-3.084, -10.754, 9.655], [-4.642, -2.679, 9.651], [-3.136, -0.032, 9.659], [-1.577, -2.702, 9.659], [-1.577, -8.086, 9.704], [-0.017, -5.386, 9.69], [1.576, -8.054, 9.695], [0.028, -8.981, 10.18], [-1.541, -0.887, 10.193], [0.0, -3.558, 10.194], [1.563, -6.249, 10.241], [-1.574, -6.264, 10.264], [-3.13, -9.005, 10.351], [-4.686, -0.925, 10.345], [-3.123, -3.582, 10.341], [1.214, -5.679, 12.272], [-1.184, -7.933, 12.157], [0.623, -10.188, 12.276], [-3.302, -6.097, 12.364], [-0.688, -1.636, 12.361], [-5.179, -3.878, 12.392], [-2.578, -1.706, 12.502], [-0.82, -3.95, 12.533], [-1.288, -10.222, 12.582], [-3.374, -8.011, 12.616], [-3.025, -9.777, 12.868], [-4.329, -1.274, 12.896], [-2.562, -3.486, 12.882], [-0.758, -5.57, 13.525], [1.195, -7.813, 13.572], [-0.694, -7.637, 13.886], [1.136, -9.693, 14.482], [-2.371, -5.528, 14.51], [-0.1, -1.19, 14.552], [-4.439, -3.345, 14.564], [-0.731, -9.53, 14.702], [-1.9, -0.803, 14.73], [-0.054, -2.984, 14.816], [-4.335, -5.133, 14.843], [-2.493, -7.365, 14.815], [-0.0, -5.166, 15.271], [1.897, -7.4, 15.296], [-3.707, -0.68, 15.518], [-1.829, -2.888, 15.644], [-2.413, -9.339, 15.609], [0.035, -6.882, 16.089], [-1.845, -4.733, 16.092], [1.879, -9.106, 16.059], [-3.666, -2.57, 15.961], [-5.562, -0.473, 16.004], [-5.518, -2.544, 17.173], [-1.119, -0.373, 17.04], [-3.672, -4.765, 16.648], [0.109, -9.039, 17.098], [-1.662, -6.869, 17.051], [0.748, -4.344, 17.388], [-1.165, -2.207, 17.367], [-3.641, -6.526, 17.391], [-3.042, -0.096, 17.354], [-1.781, -8.688, 17.328], [-1.682, -10.798, 18.322], [-3.59, -8.272, 18.149], [-2.95, -2.138, 18.334], [0.691, -6.368, 17.784], [-0.978, -4.291, 18.306], [-4.798, -1.847, 18.704], [2.654, -10.47, 18.641], [-2.926, -3.957, 18.724], [0.76, -8.303, 18.638], [-1.071, -6.109, 18.649], [-0.952, -8.257, 19.654], [-2.908, -6.028, 19.707], [0.774, -10.45, 19.685], [-4.722, -3.935, 19.801], [-0.43, -1.771, 19.934], [-1.061, -10.092, 19.982], [-2.89, -7.886, 19.905], [-2.263, -1.481, 20.036], [1.463, -5.726, 19.985], [-0.364, -3.586, 20.002], [-0.331, -5.674, 20.932], [-2.273, -3.52, 20.382], [1.447, -7.776, 20.841], [-4.16, -1.428, 21.134], [-2.931, -9.764, 20.306]]}, "structure_relaxed_in_r2scan": {"lattice_angstrom": [[-6.212, 0.0, 0.0], [3.106, -10.759, 0.0], [1.139, 2.8, 36.597]], "species": ["Pd", "Pd", "Pd", "Pd", "Pd", "H", "H", "Pd", "Pd", "Pd", "Pd", "Pd", "H", "Pd", "Pd", "H", "H", "H", "H", "H", "Pd", "Pd", "H", "Pd", "H", "H", "H", "H", "H", "N", "N", "N", "N", "N", "N", "N", "N", "Al", "Al", "Al", "Al", "Al", "Al", "Al", "Al", "N", "N", "N", "N", "N", "N", "N", "N", "Al", "Al", "Al", "Al", "Al", "Al", "Al", "Al", "N", "N", "N", "N", "N", "N", "N", "N", "Al", "Al", "Al", "Al", "Al", "Al", "Al", "Al", "N", "N", "N", "N", "N", "N", "N", "N", "Al", "Al", "Al", "Al", "Al", "Al", "Al", "Al", "N", "N", "N", "N", "N", "N", "N", "N", "Al", "Al", "Al", "Al", "Al", "Al", "Al", "Al", "N", "N", "N", "N", "N", "N", "N", "N", "Al", "Al", "Al", "Al", "Al", "Al", "Al", "Al", "N", "N", "N", "N", "N", "N", "N", "N", "Al", "Al", "Al", "Al", "Al", "Al", "Al", "Al", "N", "N", "N", "N", "N", "N", "N", "N", "Al", "Al", "Al", "Al", "Al", "Al", "Al", "Al", "N", "N", "N", "N", "N", "N", "N", "N", "Al", "Al", "Al", "Al", "Al", "Al", "Al", "Al", "H", "Pd", "Pd", "Pd", "Pd", "Pd", "H", "H", "H", "H", "Pd", "Pd", "Pd", "Pd", "Pd", "H", "H", "H", "H", "H", "Pd", "Pd", "Pd", "Pd", "Pd", "H", "H", "H", "H", "H", "Pd", "Pd", "Pd", "Pd", "Pd", "H", "H", "H", "H", "H", "Pd", "Pd", "Pd", "Pd", "Pd", "H", "H", "H", "H", "H", "Pd", "Pd", "Pd", "Pd", "Pd", "H", "H", "H", "H", "H", "Pd", "Pd", "Pd", "Pd", "Pd", "H", "H", "H", "H", "H"], "cartesian_positions_angstrom": [[-1.448, -10.302, -15.372], [-2.654, -1.736, -15.381], [-3.318, -8.081, -15.306], [1.019, -6.017, -15.116], [-0.849, -3.913, -15.096], [-1.644, -2.593, -14.068], [2.188, -6.957, -13.925], [1.039, -9.886, -14.136], [-0.168, -1.284, -14.067], [-0.81, -7.769, -13.991], [-2.653, -5.644, -13.826], [-4.429, -3.479, -13.892], [-1.337, -10.299, -12.442], [-3.74, -0.932, -13.048], [-2.648, -9.502, -13.055], [2.247, -10.705, -13.11], [-5.137, -1.952, -13.056], [0.446, -8.614, -13.034], [-2.952, -4.089, -12.995], [-1.486, -6.576, -12.884], [-1.806, -2.941, -12.441], [-0.069, -5.351, -12.518], [1.109, -4.226, -12.504], [1.705, -7.593, -12.439], [-1.534, -8.071, -11.224], [0.024, -10.764, -11.175], [-3.098, -5.354, -11.222], [-6.209, -0.035, -11.185], [-4.633, -2.647, -11.196], [-1.582, -2.696, -10.235], [-0.02, -5.379, -10.277], [1.555, -8.057, -10.248], [-1.55, -8.076, -10.195], [-3.119, -5.377, -10.196], [0.01, -10.753, -10.141], [-6.221, -0.011, -10.155], [-4.673, -2.677, -10.172], [-0.054, -3.611, -9.724], [1.503, -6.284, -9.715], [-3.149, -8.937, -9.673], [-1.531, -6.254, -9.686], [0.047, -8.93, -9.662], [-1.556, -0.959, -9.641], [-3.089, -3.572, -9.655], [-4.66, -0.892, -9.606], [-0.006, -3.585, -7.784], [-3.105, -8.968, -7.766], [1.545, -6.27, -7.782], [-0.004, -8.964, -7.761], [-1.562, -6.277, -7.779], [-1.555, -0.896, -7.746], [-3.119, -3.59, -7.756], [-4.66, -0.896, -7.736], [-0.004, -5.375, -7.19], [1.552, -8.057, -7.184], [-1.556, -2.698, -7.177], [-3.118, -5.384, -7.176], [-1.557, -8.065, -7.171], [-4.673, -2.702, -7.163], [3.1, -10.752, -7.154], [0.003, -10.752, -7.154], [-1.555, -8.067, -5.272], [-3.109, -5.381, -5.274], [-4.664, -2.69, -5.266], [1.552, -8.066, -5.277], [-0.004, -5.379, -5.28], [-1.556, -2.691, -5.272], [-3.107, 0.003, -5.262], [-0.002, 0.004, -5.262], [-3.109, -8.961, -4.681], [1.549, -6.275, -4.686], [-0.005, -3.589, -4.682], [0.0, -8.962, -4.682], [-1.555, -6.274, -4.684], [-3.108, -3.588, -4.683], [-4.661, -0.897, -4.679], [-1.554, -0.899, -4.68], [-3.106, -8.966, -2.781], [1.553, -6.276, -2.781], [0.0, -3.586, -2.781], [0.0, -8.966, -2.781], [-1.553, -6.276, -2.781], [-3.106, -3.586, -2.781], [-4.659, -0.897, -2.781], [-1.553, -0.897, -2.781], [-1.553, -8.069, -2.193], [-3.106, -5.38, -2.193], [-4.659, -2.69, -2.193], [1.553, -8.069, -2.193], [0.0, -5.38, -2.193], [-1.553, -2.69, -2.193], [-3.106, 0.0, -2.193], [0.0, 0.0, -2.193], [-1.553, -8.069, -0.294], [-3.106, -5.38, -0.294], [-4.659, -2.69, -0.294], [1.553, -8.069, -0.294], [0.0, -5.38, -0.294], [-1.553, -2.69, -0.294], [-3.106, 0.0, -0.294], [0.0, 0.0, -0.294], [-3.106, -8.966, 0.294], [1.553, -6.276, 0.294], [0.0, -3.586, 0.294], [0.0, -8.966, 0.294], [-1.553, -6.276, 0.294], [-3.106, -3.586, 0.294], [-4.659, -0.897, 0.294], [-1.553, -0.897, 0.294], [-3.106, -8.966, 2.193], [1.553, -6.276, 2.193], [0.0, -3.586, 2.193], [0.0, -8.966, 2.193], [-1.553, -6.276, 2.193], [-3.106, -3.586, 2.193], [-4.659, -0.897, 2.193], [-1.553, -0.897, 2.193], [-1.553, -8.069, 2.781], [-3.106, -5.38, 2.781], [-4.659, -2.69, 2.781], [1.553, -8.069, 2.781], [0.0, -5.38, 2.781], [-1.553, -2.69, 2.781], [-3.106, 0.0, 2.781], [0.0, 0.0, 2.781], [-1.554, -8.079, 4.686], [-3.11, -5.391, 4.685], [-4.664, -2.699, 4.68], [1.548, -8.076, 4.686], [-0.003, -5.388, 4.685], [-1.554, -2.697, 4.682], [-3.107, -0.006, 4.683], [-0.004, -0.006, 4.682], [-3.11, -8.975, 5.266], [1.547, -6.286, 5.272], [-0.004, -3.597, 5.27], [-0.002, -8.976, 5.274], [-1.555, -6.288, 5.266], [-3.108, -3.595, 5.256], [-4.662, -0.905, 5.258], [-1.556, -0.905, 5.268], [-3.11, -3.602, 7.15], [-4.664, -0.915, 7.152], [-3.114, -8.983, 7.17], [-1.558, -0.913, 7.172], [-1.559, -6.301, 7.172], [-0.007, -3.609, 7.179], [1.544, -6.294, 7.183], [-0.004, -8.984, 7.187], [-3.108, -5.387, 7.736], [-3.12, -0.028, 7.756], [-3.103, -10.779, 7.748], [-4.656, -2.703, 7.741], [-1.567, -2.709, 7.751], [-1.565, -8.093, 7.756], [-0.015, -5.403, 7.765], [1.553, -8.088, 7.768], [-3.103, -5.379, 9.632], [-3.097, -10.788, 9.643], [-4.652, -2.71, 9.635], [-3.136, -0.051, 9.664], [-1.574, -2.721, 9.654], [-1.581, -8.117, 9.675], [-0.028, -5.419, 9.689], [1.556, -8.085, 9.689], [0.008, -9.003, 10.249], [-1.546, -0.912, 10.244], [-0.003, -3.591, 10.218], [1.563, -6.28, 10.24], [-1.587, -6.314, 10.283], [-3.129, -9.028, 10.322], [-4.69, -0.953, 10.337], [-3.124, -3.608, 10.32], [1.281, -5.595, 12.175], [-1.135, -7.874, 12.319], [0.557, -10.132, 12.413], [-3.328, -6.164, 12.407], [-0.795, -1.578, 12.481], [-5.285, -3.876, 12.462], [-2.596, -1.755, 12.463], [-0.879, -4.056, 12.454], [-1.27, -10.291, 12.604], [-3.516, -8.043, 12.51], [-3.004, -9.745, 12.757], [-4.346, -1.326, 12.844], [-2.593, -3.576, 12.792], [-0.782, -5.538, 13.668], [1.257, -7.847, 13.722], [-0.616, -7.443, 14.03], [1.11, -9.611, 14.524], [-2.416, -5.517, 14.587], [-0.058, -1.172, 14.622], [-4.405, -3.308, 14.596], [-0.725, -9.47, 14.839], [-1.869, -0.723, 14.878], [-0.023, -2.929, 14.896], [-4.3, -5.104, 14.86], [-2.478, -7.334, 14.942], [-0.097, -5.1, 15.382], [1.866, -7.19, 15.406], [-3.727, -0.694, 15.544], [-1.772, -2.853, 15.764], [-2.379, -9.296, 15.724], [0.078, -6.858, 16.164], [-1.821, -4.701, 16.191], [1.912, -9.075, 16.233], [-3.651, -2.552, 16.042], [-5.529, -0.466, 16.107], [-5.47, -2.452, 17.134], [-1.177, -0.243, 16.627], [-3.626, -4.475, 16.733], [0.136, -8.952, 17.126], [-1.652, -6.808, 17.13], [0.775, -4.312, 17.438], [-1.139, -2.197, 17.461], [-3.608, -6.498, 17.471], [-3.027, -0.093, 17.474], [-1.735, -8.663, 17.439], [-1.63, -10.794, 18.378], [-3.66, -8.273, 17.912], [-2.888, -1.821, 18.254], [0.739, -6.181, 17.824], [-0.98, -4.211, 18.254], [-4.785, -1.842, 18.805], [2.691, -10.464, 18.721], [-2.918, -3.938, 18.788], [0.798, -8.284, 18.751], [-1.037, -6.072, 18.732], [-0.911, -8.224, 19.649], [-2.826, -5.964, 19.703], [0.894, -10.393, 19.673], [-4.665, -3.868, 19.791], [-0.292, -1.762, 19.881], [-1.018, -10.083, 20.073], [-2.842, -7.861, 19.992], [-2.227, -1.462, 20.098], [1.494, -5.702, 20.046], [-0.341, -3.568, 20.075], [-0.315, -5.7, 20.889], [-2.221, -3.344, 20.33], [1.48, -7.789, 20.751], [-4.171, -1.463, 21.28], [-2.872, -9.704, 20.222]]}}, {"contact_face": "(111)", "contact_strains_percent": [-5.5, -5.5], "area_angstrom2": 58.5, "formula": "H45Al63N63Pd45", "electron_barrier_eV": 3.28, "hole_barrier_eV": 2.33, "interface_energy_J_per_m2": 0.41, "rough_electron_barrier_at_the_opposite_face_eV": null, "k_mesh": [4, 4, 1], "largest_force_eV_per_angstrom": 0.118, "relaxation_settled": true, "thickest_mixed_layer_angstrom": 0.0, "contact_atoms": 90, "contact_atoms_over_3.6_angstrom_from_the_semiconductors": 58, "structure_from_the_learned_potential": {"lattice_angstrom": [[-1.553, 8.069, 0.0], [-6.212, -5.38, 0.0], [-2.381, -4.522, 37.003]], "species": ["H", "H", "Pd", "Pd", "Pd", "Pd", "Pd", "Pd", "Pd", "Pd", "Pd", "H", "H", "H", "H", "H", "H", "H", "H", "H", "H", "H", "H", "H", "H", "H", "H", "N", "N", "N", "N", "N", "N", "N", "Al", "Al", "Al", "Al", "Al", "Al", "Al", "N", "N", "N", "N", "N", "N", "N", "Al", "Al", "Al", "Al", "Al", "Al", "Al", "N", "N", "N", "N", "N", "N", "N", "Al", "Al", "Al", "Al", "Al", "Al", "Al", "N", "N", "N", "N", "N", "N", "N", "Al", "Al", "Al", "Al", "Al", "Al", "Al", "N", "N", "N", "N", "N", "N", "N", "Al", "Al", "Al", "Al", "Al", "Al", "Al", "N", "N", "N", "N", "N", "N", "N", "Al", "Al", "Al", "Al", "Al", "Al", "Al", "N", "N", "N", "N", "N", "N", "N", "Al", "Al", "Al", "Al", "Al", "Al", "Al", "N", "N", "N", "N", "N", "N", "N", "Al", "Al", "Al", "Al", "Al", "Al", "Al", "N", "N", "N", "N", "N", "N", "N", "Al", "Al", "Al", "Al", "Al", "Al", "Al", "H", "H", "Pd", "Pd", "Pd", "Pd", "Pd", "Pd", "Pd", "Pd", "Pd", "H", "H", "H", "H", "H", "H", "H", "Pd", "Pd", "Pd", "Pd", "Pd", "Pd", "Pd", "Pd", "Pd", "H", "H", "H", "H", "H", "H", "H", "H", "H", "Pd", "Pd", "Pd", "Pd", "Pd", "Pd", "Pd", "Pd", "Pd", "H", "H", "H", "H", "H", "H", "H", "H", "H", "Pd", "Pd", "Pd", "Pd", "Pd", "Pd", "Pd", "Pd", "Pd"], "cartesian_positions_angstrom": [[-2.874, 6.528, -15.854], [0.121, 2.468, -15.302], [-6.157, 1.054, -14.533], [-4.082, 2.926, -13.974], [-3.569, 0.147, -14.5], [-5.09, -4.239, -13.859], [-1.502, 2.048, -13.884], [-0.955, -0.669, -14.298], [-1.995, 4.744, -13.457], [-5.616, -1.536, -13.42], [-3.016, -2.428, -13.451], [-4.627, 1.279, -13.609], [-0.856, 7.546, -13.484], [-2.142, 0.465, -13.471], [-5.11, 3.998, -12.934], [-0.344, 5.341, -13.145], [-2.629, 3.124, -12.954], [-3.964, -0.971, -13.069], [0.002, 2.189, -12.886], [-2.93, 6.206, -12.998], [-4.658, 2.705, -11.302], [-1.535, 2.705, -11.279], [-4.653, -2.688, -11.276], [-6.236, -0.047, -11.285], [-3.111, -0.026, -11.304], [-3.103, 5.348, -11.275], [-1.561, 8.098, -11.307], [-4.66, 2.687, -10.268], [-1.552, 2.689, -10.243], [-4.659, -2.69, -10.239], [-6.216, -0.0, -10.25], [-3.108, -0.001, -10.272], [-3.108, 5.372, -10.235], [-1.559, 8.071, -10.274], [-3.108, 1.792, -9.676], [-4.662, 4.48, -9.662], [-6.212, -3.587, -9.66], [-1.554, 4.48, -9.657], [-6.216, 1.795, -9.676], [-4.661, -0.897, -9.67], [-1.556, -0.899, -9.672], [-3.106, 1.792, -7.809], [-4.661, 4.479, -7.794], [-6.211, -3.589, -7.795], [-6.215, 1.794, -7.807], [-1.554, 4.483, -7.791], [-4.657, -0.895, -7.802], [-1.553, -0.893, -7.804], [-1.554, 2.689, -7.159], [-1.554, 8.069, -7.158], [-3.109, 5.381, -7.161], [-3.106, 0.001, -7.161], [-4.659, -2.689, -7.159], [-4.66, 2.687, -7.161], [-6.212, 0.0, -7.161], [-4.662, -2.691, -5.285], [-6.21, -0.001, -5.286], [-3.106, -0.001, -5.287], [-4.66, 2.688, -5.287], [0.001, -0.003, -5.285], [-1.554, 2.69, -5.285], [-3.109, 5.38, -5.287], [-6.214, -3.588, -4.664], [-1.555, 4.485, -4.666], [-4.658, -0.897, -4.664], [-6.212, 1.792, -4.663], [-1.554, -0.897, -4.664], [-3.106, 1.792, -4.664], [-4.661, 4.482, -4.665], [-6.212, -3.586, -2.781], [-1.553, 4.483, -2.781], [-4.659, -0.897, -2.781], [-6.212, 1.793, -2.781], [-1.553, -0.897, -2.781], [-3.106, 1.793, -2.781], [-4.659, 4.483, -2.781], [-4.659, -2.69, -2.193], [-6.212, 0.0, -2.193], [-3.106, 0.0, -2.193], [-4.659, 2.69, -2.193], [0.0, 0.0, -2.193], [-1.553, 2.69, -2.193], [-3.106, 5.38, -2.193], [-4.659, -2.69, -0.294], [-6.212, 0.0, -0.294], [-3.106, 0.0, -0.294], [-4.659, 2.69, -0.294], [0.0, 0.0, -0.294], [-1.553, 2.69, -0.294], [-3.106, 5.38, -0.294], [-6.212, -3.586, 0.294], [-1.553, 4.483, 0.294], [-4.659, -0.897, 0.294], [-6.212, 1.793, 0.294], [-1.553, -0.897, 0.294], [-3.106, 1.793, 0.294], [-4.659, 4.483, 0.294], [-6.212, -3.586, 2.193], [-1.553, 4.483, 2.193], [-4.659, -0.897, 2.193], [-6.212, 1.793, 2.193], [-1.553, -0.897, 2.193], [-3.106, 1.793, 2.193], [-4.659, 4.483, 2.193], [-4.659, -2.69, 2.781], [-6.212, 0.0, 2.781], [-3.106, 0.0, 2.781], [-4.659, 2.69, 2.781], [0.0, 0.0, 2.781], [-1.553, 2.69, 2.781], [-3.106, 5.38, 2.781], [-4.658, -2.688, 4.68], [-6.215, -0.006, 4.682], [-3.106, -0.003, 4.684], [-4.659, 2.689, 4.686], [-0.004, 0.001, 4.689], [-1.553, 2.695, 4.68], [-3.105, 5.379, 4.681], [-6.212, -3.579, 5.262], [-1.557, 4.484, 5.273], [-4.661, -0.897, 5.266], [-6.214, 1.787, 5.256], [-1.557, -0.902, 5.269], [-3.101, 1.792, 5.259], [-4.66, 4.487, 5.263], [-4.657, 4.492, 7.171], [-6.21, 1.788, 7.161], [-3.093, 1.794, 7.166], [-6.205, -3.575, 7.169], [-1.568, 4.481, 7.187], [-4.669, -0.895, 7.175], [-1.555, -0.904, 7.184], [-6.225, -0.004, 7.754], [-4.652, -2.684, 7.765], [-4.654, 2.693, 7.717], [-3.114, 0.001, 7.734], [0.003, 0.008, 7.718], [-1.545, 2.691, 7.763], [-3.113, 5.374, 7.785], [-4.64, -2.673, 9.693], [-6.25, -0.01, 9.678], [-4.655, 2.693, 9.615], [0.001, 0.015, 9.623], [-3.123, -0.002, 9.658], [-1.534, 2.69, 9.696], [-3.122, 5.364, 9.743], [-4.691, -0.872, 10.29], [-6.214, 1.821, 10.203], [-1.569, 4.461, 10.344], [-1.548, -0.884, 10.224], [-6.173, -3.598, 10.305], [-3.114, 1.813, 10.268], [-4.674, 4.437, 10.342], [-3.499, -1.5, 12.058], [-7.21, 0.601, 11.975], [-6.067, 3.838, 12.478], [-3.489, 2.952, 12.57], [-5.052, -1.521, 12.844], [-0.907, 2.032, 12.635], [-2.953, 0.232, 12.317], [-3.993, 5.619, 13.146], [-0.383, -0.68, 12.428], [-5.525, 1.121, 12.46], [-1.405, 4.708, 13.072], [-2.609, 1.456, 13.64], [-6.122, -4.591, 13.877], [-3.019, 4.273, 14.014], [-6.547, -1.975, 13.96], [-5.105, 2.426, 14.036], [-3.952, -2.901, 14.325], [-1.999, -1.381, 14.561], [-5.592, -3.251, 15.1], [-4.583, 3.837, 15.246], [-1.498, 0.257, 14.826], [-4.069, 1.085, 14.818], [-6.705, 2.022, 14.833], [-3.535, -1.464, 15.814], [-1.989, 2.971, 15.263], [-2.496, 5.708, 15.824], [-6.131, -0.601, 15.784], [-5.607, 1.061, 15.933], [-1.538, 4.258, 16.598], [-5.148, -1.948, 16.638], [-3.643, 2.194, 16.319], [-1.095, 1.516, 16.444], [-4.599, -4.724, 16.704], [-3.177, -0.564, 17.312], [-0.59, -1.444, 17.309], [-2.536, -3.037, 16.743], [-0.528, 2.945, 17.856], [-2.624, 1.099, 17.373], [-0.042, 0.227, 17.333], [-4.67, -0.599, 18.462], [-2.06, -1.481, 18.526], [-1.02, 5.679, 18.453], [-4.156, -3.337, 17.85], [-3.131, 3.838, 17.9], [-5.214, 1.949, 17.396], [-6.304, -1.206, 19.413], [-2.12, 2.595, 19.137], [-5.77, -3.679, 19.099], [-4.352, 0.354, 19.882], [-1.73, -0.491, 19.949], [-6.913, 1.248, 19.873], [-3.719, -1.912, 19.822], [-2.577, 5.239, 19.769], [-4.706, 3.378, 18.921], [-1.16, 1.157, 19.952], [-3.21, -0.559, 21.093], [-0.602, -1.452, 21.093], [-5.317, -2.437, 20.538], [-2.722, -3.356, 20.581], [-1.669, 3.844, 20.534], [-4.8, -5.137, 19.931], [-3.752, 2.024, 19.969], [-5.8, 0.317, 21.078]]}, "structure_relaxed_in_r2scan": {"lattice_angstrom": [[-1.553, 8.069, 0.0], [-6.212, -5.38, 0.0], [-2.347, -4.632, 36.852]], "species": ["H", "H", "Pd", "Pd", "Pd", "Pd", "Pd", "Pd", "Pd", "Pd", "Pd", "H", "H", "H", "H", "H", "H", "H", "H", "H", "H", "H", "H", "H", "H", "H", "H", "N", "N", "N", "N", "N", "N", "N", "Al", "Al", "Al", "Al", "Al", "Al", "Al", "N", "N", "N", "N", "N", "N", "N", "Al", "Al", "Al", "Al", "Al", "Al", "Al", "N", "N", "N", "N", "N", "N", "N", "Al", "Al", "Al", "Al", "Al", "Al", "Al", "N", "N", "N", "N", "N", "N", "N", "Al", "Al", "Al", "Al", "Al", "Al", "Al", "N", "N", "N", "N", "N", "N", "N", "Al", "Al", "Al", "Al", "Al", "Al", "Al", "N", "N", "N", "N", "N", "N", "N", "Al", "Al", "Al", "Al", "Al", "Al", "Al", "N", "N", "N", "N", "N", "N", "N", "Al", "Al", "Al", "Al", "Al", "Al", "Al", "N", "N", "N", "N", "N", "N", "N", "Al", "Al", "Al", "Al", "Al", "Al", "Al", "N", "N", "N", "N", "N", "N", "N", "Al", "Al", "Al", "Al", "Al", "Al", "Al", "H", "H", "Pd", "Pd", "Pd", "Pd", "Pd", "Pd", "Pd", "Pd", "Pd", "H", "H", "H", "H", "H", "H", "H", "Pd", "Pd", "Pd", "Pd", "Pd", "Pd", "Pd", "Pd", "Pd", "H", "H", "H", "H", "H", "H", "H", "H", "H", "Pd", "Pd", "Pd", "Pd", "Pd", "Pd", "Pd", "Pd", "Pd", "H", "H", "H", "H", "H", "H", "H", "H", "H", "Pd", "Pd", "Pd", "Pd", "Pd", "Pd", "Pd", "Pd", "Pd"], "cartesian_positions_angstrom": [[-2.865, 6.56, -15.788], [0.082, 2.47, -15.162], [-6.202, 1.066, -14.386], [-4.122, 2.934, -13.767], [-3.61, 0.168, -14.353], [-5.131, -4.23, -13.736], [-1.534, 2.054, -13.741], [-0.998, -0.659, -14.236], [-2.036, 4.772, -13.314], [-5.654, -1.512, -13.266], [-3.056, -2.393, -13.31], [-4.668, 1.323, -13.489], [-0.931, 7.599, -13.386], [-2.141, 0.485, -13.375], [-5.154, 4.085, -12.818], [-0.389, 5.348, -13.018], [-2.608, 3.182, -12.832], [-4.018, -0.937, -12.935], [-0.007, 2.236, -12.768], [-2.958, 6.252, -12.917], [-4.631, 2.71, -11.283], [-1.53, 2.696, -11.248], [-4.641, -2.674, -11.235], [-6.209, -0.074, -11.249], [-3.105, -0.026, -11.276], [-3.095, 5.345, -11.235], [-1.537, 8.095, -11.287], [-4.65, 2.682, -10.241], [-1.544, 2.68, -10.207], [-4.649, -2.699, -10.191], [-6.199, -0.003, -10.209], [-3.096, -0.003, -10.243], [-3.097, 5.371, -10.185], [-1.546, 8.064, -10.251], [-3.099, 1.789, -9.68], [-4.65, 4.474, -9.67], [-6.204, -3.593, -9.674], [-1.542, 4.475, -9.671], [-6.204, 1.79, -9.687], [-4.648, -0.904, -9.675], [-1.544, -0.903, -9.682], [-3.103, 1.787, -7.79], [-4.653, 4.474, -7.778], [-6.208, -3.595, -7.784], [-6.208, 1.792, -7.795], [-1.543, 4.478, -7.778], [-4.648, -0.898, -7.784], [-1.546, -0.895, -7.791], [-1.548, 2.685, -7.168], [-1.547, 8.066, -7.165], [-3.099, 5.376, -7.173], [-3.099, -0.003, -7.165], [-4.654, -2.694, -7.17], [-4.655, 2.684, -7.166], [-6.204, -0.003, -7.17], [-4.656, -2.692, -5.282], [-6.208, -0.001, -5.283], [-3.101, -0.002, -5.28], [-4.656, 2.686, -5.281], [0.004, -0.003, -5.281], [-1.551, 2.687, -5.281], [-3.103, 5.379, -5.284], [-6.209, -3.588, -4.67], [-1.55, 4.482, -4.672], [-4.656, -0.898, -4.67], [-6.209, 1.791, -4.668], [-1.55, -0.899, -4.669], [-3.103, 1.792, -4.668], [-4.656, 4.481, -4.671], [-6.212, -3.586, -2.781], [-1.553, 4.483, -2.781], [-4.659, -0.897, -2.781], [-6.212, 1.793, -2.781], [-1.553, -0.897, -2.781], [-3.106, 1.793, -2.781], [-4.659, 4.483, -2.781], [-4.659, -2.69, -2.193], [-6.212, 0.0, -2.193], [-3.106, 0.0, -2.193], [-4.659, 2.69, -2.193], [0.0, 0.0, -2.193], [-1.553, 2.69, -2.193], [-3.106, 5.38, -2.193], [-4.659, -2.69, -0.294], [-6.212, 0.0, -0.294], [-3.106, 0.0, -0.294], [-4.659, 2.69, -0.294], [0.0, 0.0, -0.294], [-1.553, 2.69, -0.294], [-3.106, 5.38, -0.294], [-6.212, -3.586, 0.294], [-1.553, 4.483, 0.294], [-4.659, -0.897, 0.294], [-6.212, 1.793, 0.294], [-1.553, -0.897, 0.294], [-3.106, 1.793, 0.294], [-4.659, 4.483, 0.294], [-6.212, -3.586, 2.193], [-1.553, 4.483, 2.193], [-4.659, -0.897, 2.193], [-6.212, 1.793, 2.193], [-1.553, -0.897, 2.193], [-3.106, 1.793, 2.193], [-4.659, 4.483, 2.193], [-4.659, -2.69, 2.781], [-6.212, 0.0, 2.781], [-3.106, 0.0, 2.781], [-4.659, 2.69, 2.781], [0.0, 0.0, 2.781], [-1.553, 2.69, 2.781], [-3.106, 5.38, 2.781], [-4.663, -2.685, 4.667], [-6.22, 0.0, 4.67], [-3.112, 0.002, 4.672], [-4.664, 2.696, 4.673], [-0.008, 0.005, 4.676], [-1.556, 2.695, 4.668], [-3.113, 5.383, 4.669], [-6.215, -3.575, 5.276], [-1.565, 4.487, 5.28], [-4.667, -0.896, 5.277], [-6.217, 1.793, 5.27], [-1.562, -0.899, 5.28], [-3.106, 1.798, 5.27], [-4.667, 4.493, 5.28], [-4.675, 4.501, 7.17], [-6.222, 1.792, 7.157], [-3.106, 1.802, 7.157], [-6.215, -3.566, 7.166], [-1.579, 4.489, 7.172], [-4.675, -0.892, 7.167], [-1.569, -0.9, 7.175], [-6.233, -0.005, 7.767], [-4.667, -2.675, 7.806], [-4.665, 2.701, 7.737], [-3.125, 0.012, 7.755], [-0.011, 0.015, 7.732], [-1.559, 2.7, 7.784], [-3.126, 5.376, 7.808], [-4.665, -2.65, 9.72], [-6.261, -0.011, 9.656], [-4.672, 2.704, 9.608], [-0.011, 0.028, 9.608], [-3.136, 0.019, 9.643], [-1.556, 2.704, 9.682], [-3.143, 5.376, 9.732], [-4.694, -0.84, 10.335], [-6.227, 1.821, 10.206], [-1.587, 4.473, 10.369], [-1.566, -0.868, 10.242], [-6.206, -3.592, 10.334], [-3.132, 1.831, 10.302], [-4.694, 4.444, 10.373], [-3.462, -1.448, 12.126], [-7.152, 0.62, 11.945], [-5.995, 3.84, 12.539], [-3.418, 2.957, 12.585], [-4.971, -1.507, 13.045], [-0.832, 2.043, 12.665], [-2.891, 0.24, 12.345], [-3.928, 5.637, 13.21], [-0.322, -0.655, 12.394], [-5.464, 1.119, 12.412], [-1.354, 4.725, 13.01], [-2.546, 1.67, 13.916], [-5.988, -4.656, 14.062], [-2.933, 4.47, 14.294], [-6.43, -1.817, 14.185], [-5.078, 2.504, 14.132], [-4.008, -2.837, 14.158], [-2.047, -1.393, 14.714], [-5.583, -3.29, 15.205], [-4.584, 3.842, 15.276], [-1.473, 0.24, 14.803], [-4.067, 1.067, 14.801], [-6.685, 1.973, 14.811], [-3.531, -1.457, 15.852], [-1.989, 2.977, 15.196], [-2.483, 5.685, 15.828], [-6.131, -0.649, 15.798], [-5.624, 0.975, 15.962], [-1.576, 4.233, 16.708], [-5.12, -1.987, 16.744], [-3.674, 2.093, 16.317], [-1.072, 1.307, 16.324], [-4.589, -4.661, 16.621], [-3.149, -0.559, 17.332], [-0.603, -1.44, 17.313], [-2.568, -3.062, 16.831], [-0.521, 2.922, 17.918], [-2.592, 1.09, 17.364], [-0.007, 0.192, 17.344], [-4.648, -0.62, 18.484], [-2.044, -1.492, 18.523], [-1.017, 5.658, 18.474], [-4.142, -3.362, 17.885], [-3.105, 3.812, 17.897], [-5.206, 1.921, 17.379], [-6.303, -1.186, 19.26], [-2.092, 2.531, 19.065], [-5.778, -3.787, 19.05], [-4.319, 0.315, 19.922], [-1.711, -0.516, 19.974], [-6.903, 1.22, 19.907], [-3.76, -1.947, 19.803], [-2.515, 5.204, 19.812], [-4.699, 3.267, 18.812], [-1.147, 1.1, 19.967], [-3.202, -0.624, 21.1], [-0.6, -1.514, 21.104], [-5.309, -2.497, 20.568], [-2.709, -3.401, 20.541], [-1.665, 3.779, 20.564], [-4.789, -5.188, 19.952], [-3.732, 1.974, 19.948], [-5.795, 0.241, 21.094]]}}], "notes_on_the_results": {"why_null": "Values of rough_electron_barrier_at_the_opposite_face_eV that aren't known to be sound are left out.", "notes": ["in cell 2 part of the thin contact has sheared or left its crystal's sites, and the interface energy includes what that gained"]}, "run_times": ["structure search with the learned potential PET-MAD, 2 runs (217 to 243 atoms): 1,196 to 1,355 s each on 16 vCPUs (AMD EPYC).", "r²SCAN relaxation in our DFT code (243 atoms): 346 s on 16 vCPUs (AMD EPYC).", "r²SCAN single point in our DFT code (243 atoms): 1,856 s on 16 vCPUs (Intel Xeon).", "structure search with the learned potential PET-MAD (216 atoms): 1,789 s on 16 vCPUs (AMD EPYC).", "r²SCAN relaxation of a contact's cell in our DFT code (216 atoms): 555 s on 16 vCPUs (Intel Xeon).", "r²SCAN single point of a contact's cell in our DFT code (216 atoms): 275 s on 16 vCPUs (Intel Xeon).", "r²SCAN single point of the bulk semiconductor in our DFT code (4 atoms): 5 s on 16 vCPUs (Intel Xeon).", "r²SCAN single points of the bulk references in our DFT code, 4 runs (1 to 4 atoms): 3 to 7 s each on 8 vCPUs (AMD EPYC, Intel Xeon).", "r²SCAN single points of the bulk references in our DFT code, 2 runs (1 to 2 atoms): 4 to 7 s each on 16 vCPUs (AMD EPYC)."]}